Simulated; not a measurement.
{"material": "Pnma Ni₂Ge(001) on P-3m1 PtSe₂(0001)", "family": "joints between two conductors", "design": {"substrate": "PtSe2", "film": "Ni2Ge", "fit": 1}, "method": "One abrupt interface between two stoichiometric slabs in vacuum, at 0 K, with the film strained to the substrate. Indices are on the axes of each space group's standard setting. Each crystal was relaxed beforehand in r²SCAN+rVV10 in VASP. The learned potential PET-MAD ranked its faces and endings, and with D3 chose the arrangement, and but for magnetic metals and some other magnets set the film's thinning and inner displacements and each slab's far face, which DFT holds as they are. r²SCAN+rVV10 in our DFT code (PAW, 480 eV, dipole correction) relaxed up to 6 Å on each side of the interface, and the same atoms of each slab alone, for up to three pairs of endings. The values are those of the pair with the highest work of separation less the cost of its two cuts, which is the potential's less what the bare slabs gain in DFT.", "check_against_measurements": {"summary": "The works were compared with published values for 30 pairs. The 6 pairs of solid elements, whose values rest on estimated surface energies, were 0.27 J/m² off (root mean square), but the 24 of a metal on a carbide, nitride or boride, mostly measured as liquid drops and then raised by 28% (the median by which the solid metals' calculated surface energies exceed their liquids' measured surface tensions), were 1.3 J/m² too high on average, and their differences hardly beat predicting none (1.15 against 1.26 J/m²). The work functions of 41 faces, nearly all of elements, were 0.31 eV off, and 0.11 eV too low on average. Works between other compounds, and the distance, are unchecked. About a fifth of the library was added after this comparison: most of its magnets, ordered alloys and semimetals, every crystal of over 24 atoms, and those with Pr, Nd or a noble gas.", "properties": {"work of separation": {"bar": "missed, with an error in a change of 1.18 J/m², against a bar of 0.45 and 1.44 for predicting no change", "least_change_taken_as_resolved": "1.45 J/m²"}, "contact potential": {"bar": "missed, with an error in a change of 0.41 eV, against a bar of 0.30 and 0.82 for predicting no change", "least_change_taken_as_resolved": "0.45 eV"}}}, "warnings": ["Nothing tests how far the two crystals would react in time, or whether this interface could be grown. Other faces, endings or oxygen contents can give very different values."], "caution": "Some of these results are doubtful; see the notes after them.", "substrate": {"formula": "PtSe2", "space_group": "P-3m1", "lattice_lengths_A": [3.73, 3.73, 5.346], "face": "(0001)", "cells_in_the_ending": 1, "outer_planes_before_relaxing": "Se, Pt at 1.3 Å, Se at 2.6 Å", "on_the_relaxed_bare_face": "each element's outermost atom lies at a depth of 0.0 Å for Se and 1.3 Å for Pt", "bare_work_function_eV": 4.95}, "film": {"formula": "Ni2Ge", "space_group": "Pnma", "lattice_lengths_A": [5.055, 3.787, 7.165], "face": "(001)", "cells_in_the_ending": 1, "outer_planes_before_relaxing": "Ni, Ni at 0.6 Å, Ge at 1.3 Å, Ni at 1.7 Å", "on_the_relaxed_bare_face": "each element's outermost atom lies at a depth of 0.0 Å for Ni and 0.6 Å for Ge", "note": "The lattice lengths are the unstrained crystal's, and the bare levels the strained film's.", "bare_work_function_eV": 4.78}, "fit": "4 cells of Ni₂Ge(001) on 6 of PtSe₂(0001), with [010] along [11-20], in 72.3 Å² and 150 atoms; the film is strained by −1.5% and −4.2% in the plane and +2.9% along its normal", "values": {"work_of_separation_J_per_m2": 1.59, "shortest_distance_across_A": 2.25, "contact_potential_eV": -0.16}, "standard_errors": {"contact_potential_eV": 0.19}, "definitions": {"work_of_separation_J_per_m2": "The energy to part the interface into two relaxed slabs, with the film still strained.", "shortest_distance_across_A": "The shortest distance between an atom of the substrate and one of the film.", "contact_potential_eV": "The film's work function less the substrate's, on the bare faces that join.", "standard_errors": "Rough allowances for tied endings, a field in a slab, charge in r²SCAN's bands or a semimetal's gap on the k-mesh. They aren't statistical, and leave out the method's own error."}, "search": ["the learned potential PET-MAD, with D3's dispersion, relaxed 48 placings of 3 pairs of endings, and has a work of separation of 1.78 J/m² for this one", "PtSe₂ ends, before relaxing and in one cell of its face, in Se, Pt at 1.3 Å, Se at 2.6 Å", "Ni₂Ge ends, before relaxing and in one cell of its face, in Ni, Ni at 0.6 Å, Ge at 1.3 Å, Ni at 1.7 Å"], "other_endings": ["in the same DFT with Ni₂Ge ending in Ni, Ge at 0.4 Å, Ni at 1.1 Å, Ni at 1.7 Å, which ranks 0.47 J/m² behind: contact potential −0.28 eV and work of separation 0.97 J/m², with a bare work function of 4.67 eV for Ni₂Ge and Ni–Se nearest across (its joined cell's furthest atom, of Ni, moved 0.30 Å)", "in the same DFT with Ni₂Ge ending in Ge, Ni at 0.4 Å, Ni at 1.2 Å, Ge at 1.6 Å, which ranks 0.92 J/m² behind: contact potential +0.00 eV and work of separation 0.66 J/m², with a bare work function of 4.95 eV for Ni₂Ge and Ni–Se nearest across (its joined cell's furthest atom, of Se, moved 0.31 Å)"], "bonding": "shortest distance across 2.25 Å (Ni–Se, the film's atom first); contacts within 1.17 times their covalent radii and 0.7 Å of both atoms' shortest: Ni–Se 13.8 per nm² at 2.25–2.49 Å", "structure": {"cell_A": [[3.73, 0.0, 0.0], [0.0, 19.383, 0.0], [0.0, 0.0, 43.2]], "symbols": "Se Pt Se Se Pt Se Se Pt Se Se Pt Se Se Pt Se Se Pt Se Se Pt Se Se Pt Se Se Pt Se Se Pt Se Se Pt Se Se Pt Se Se Pt Se Se Pt Se Se Pt Se Se Pt Se Se Pt Se Se Pt Se Ge Ni Ni Ge Ni Ni Ge Ni Ni Ge Ni Ni Ge Ni Ni Ge Ni Ni Ge Ni Ni Ge Ni Ni Ge Ni Ni Ge Ni Ni Ge Ni Ni Ge Ni Ni Ge Ni Ni Ge Ni Ni Ge Ni Ni Ge Ni Ni Ge Ni Ni Ge Ni Ni Ge Ni Ni Ge Ni Ni Ge Ni Ni Ge Ni Ni Ge Ni Ni Ge Ni Ni Ge Ni Ni Ge Ni Ni Ge Ni Ni Ge Ni Ni Ge Ni Ni Ge Ni Ni Ge Ni Ni Ge Ni Ni", "substrate_atoms": 54, "positions_from_the_learned_potential_A": [[1.87, 1.08, 7.24], [0.01, 19.38, 8.54], [0.0, 2.15, 9.83], [1.87, 1.08, 12.53], [0.0, 0.0, 13.83], [0.0, 2.15, 15.13], [1.9, 0.99, 17.8], [3.73, 19.35, 19.16], [0.23, 2.23, 20.39], [0.01, 4.31, 7.24], [1.87, 3.23, 8.54], [1.87, 5.38, 9.83], [3.73, 4.31, 12.53], [1.87, 3.23, 13.83], [1.87, 5.38, 15.13], [0.09, 4.26, 17.65], [1.99, 3.19, 18.97], [1.91, 5.31, 20.24], [1.87, 7.54, 7.24], [0.01, 6.46, 8.54], [0.0, 8.61, 9.83], [1.87, 7.54, 12.53], [0.0, 6.46, 13.83], [0.0, 8.61, 15.13], [1.94, 7.56, 17.79], [0.08, 6.43, 19.01], [0.09, 8.58, 20.53], [0.01, 10.77, 7.24], [1.87, 9.69, 8.54], [1.87, 11.84, 9.83], [3.73, 10.77, 12.53], [1.87, 9.69, 13.83], [1.87, 11.85, 15.13], [3.68, 10.68, 17.8], [1.85, 9.66, 19.16], [1.63, 11.92, 20.39], [1.87, 14.0, 7.24], [0.01, 12.92, 8.54], [0.0, 15.07, 9.83], [1.87, 14.0, 12.53], [0.0, 12.92, 13.83], [0.0, 15.08, 15.13], [1.77, 13.95, 17.65], [3.6, 12.88, 18.97], [3.68, 15.0, 20.24], [0.01, 17.23, 7.24], [1.87, 16.15, 8.54], [1.87, 18.31, 9.83], [3.73, 17.23, 12.53], [1.87, 16.15, 13.83], [1.87, 18.31, 15.13], [3.65, 17.25, 17.79], [1.77, 16.12, 19.01], [1.76, 18.27, 20.52], [2.8, 4.35, 35.96], [2.8, 1.94, 35.52], [0.93, 3.52, 34.73], [0.93, 1.18, 34.4], [2.8, 4.88, 33.51], [2.8, 2.45, 33.05], [0.93, 3.69, 32.32], [0.93, 1.15, 31.93], [2.8, 4.33, 31.03], [2.8, 1.77, 30.62], [0.93, 3.02, 29.92], [0.93, 0.6, 29.35], [2.8, 4.19, 28.65], [2.8, 1.91, 28.22], [0.93, 3.57, 27.35], [0.93, 1.27, 26.94], [2.78, 4.86, 26.19], [2.76, 2.44, 25.7], [0.9, 3.66, 24.92], [0.88, 1.12, 24.54], [2.76, 4.26, 23.66], [2.71, 1.73, 23.17], [0.84, 2.96, 22.55], [0.91, 0.51, 22.07], [2.8, 18.89, 35.96], [2.8, 16.48, 35.52], [0.93, 18.06, 34.73], [0.93, 15.71, 34.4], [2.8, 0.03, 33.51], [2.8, 16.99, 33.05], [0.93, 18.22, 32.32], [0.93, 15.69, 31.93], [2.8, 18.87, 31.03], [2.8, 16.31, 30.62], [0.93, 17.56, 29.92], [0.93, 15.14, 29.35], [2.8, 18.73, 28.65], [2.8, 16.44, 28.22], [0.93, 18.1, 27.37], [0.94, 15.79, 26.96], [2.79, 0.02, 26.22], [2.82, 16.99, 25.72], [0.95, 18.21, 24.96], [0.98, 15.68, 24.6], [2.82, 18.84, 23.68], [2.85, 16.27, 23.18], [1.01, 17.53, 22.63], [0.93, 15.02, 22.27], [2.8, 14.04, 35.96], [2.8, 11.63, 35.52], [0.93, 13.21, 34.73], [0.93, 10.87, 34.4], [2.8, 14.57, 33.51], [2.8, 12.14, 33.05], [0.93, 13.38, 32.32], [0.93, 10.84, 31.93], [2.8, 14.02, 31.03], [2.8, 11.46, 30.62], [0.93, 12.71, 29.92], [0.93, 10.29, 29.35], [2.8, 13.89, 28.65], [2.8, 11.6, 28.22], [0.94, 13.26, 27.35], [0.94, 10.96, 26.94], [2.81, 14.56, 26.19], [2.83, 12.13, 25.7], [0.97, 13.36, 24.92], [0.99, 10.81, 24.54], [2.83, 13.95, 23.66], [2.88, 11.42, 23.17], [1.03, 12.65, 22.55], [0.96, 10.2, 22.07], [2.8, 9.2, 35.96], [2.8, 6.78, 35.52], [0.93, 8.37, 34.73], [0.93, 6.02, 34.4], [2.8, 9.72, 33.51], [2.8, 7.3, 33.05], [0.93, 8.53, 32.32], [0.93, 5.99, 31.93], [2.8, 9.18, 31.03], [2.8, 6.62, 30.62], [0.93, 7.87, 29.92], [0.93, 5.45, 29.35], [2.8, 9.04, 28.65], [2.8, 6.75, 28.22], [0.93, 8.41, 27.37], [0.92, 6.1, 26.96], [2.8, 9.71, 26.22], [2.77, 7.3, 25.72], [0.91, 8.52, 24.96], [0.88, 5.99, 24.6], [2.77, 9.15, 23.68], [2.74, 6.58, 23.18], [0.85, 7.84, 22.63], [0.94, 5.33, 22.27]], "relaxed_positions_A": [[1.87, 1.08, 7.24], [0.01, 19.38, 8.54], [0.0, 2.15, 9.83], [1.87, 1.08, 12.53], [0.0, 0.0, 13.83], [0.0, 2.15, 15.13], [1.92, 1.0, 17.79], [3.76, 19.37, 19.14], [0.23, 2.23, 20.4], [0.01, 4.31, 7.24], [1.87, 3.23, 8.54], [1.87, 5.38, 9.83], [3.73, 4.31, 12.53], [1.87, 3.23, 13.83], [1.87, 5.38, 15.13], [0.08, 4.27, 17.64], [1.98, 3.21, 18.95], [1.86, 5.33, 20.22], [1.87, 7.54, 7.24], [0.01, 6.46, 8.54], [0.0, 8.61, 9.83], [1.87, 7.54, 12.53], [0.0, 6.46, 13.83], [0.0, 8.61, 15.13], [1.9, 7.59, 17.77], [0.04, 6.45, 18.98], [0.07, 8.6, 20.53], [0.01, 10.77, 7.24], [1.87, 9.69, 8.54], [1.87, 11.84, 9.83], [3.73, 10.77, 12.53], [1.87, 9.69, 13.83], [1.87, 11.85, 15.13], [3.67, 10.69, 17.79], [1.83, 9.68, 19.14], [1.63, 11.93, 20.4], [1.87, 14.0, 7.24], [0.01, 12.92, 8.54], [0.0, 15.07, 9.83], [1.87, 14.0, 12.53], [0.0, 12.92, 13.83], [0.0, 15.08, 15.13], [1.78, 13.96, 17.64], [3.61, 12.9, 18.95], [3.73, 15.02, 20.22], [0.01, 17.23, 7.24], [1.87, 16.15, 8.54], [1.87, 18.31, 9.83], [3.73, 17.23, 12.53], [1.87, 16.15, 13.83], [1.87, 18.31, 15.13], [3.69, 17.28, 17.77], [1.82, 16.15, 18.98], [1.79, 18.29, 20.53], [2.8, 4.3, 36.0], [2.8, 1.89, 35.56], [0.93, 3.47, 34.77], [0.93, 1.13, 34.44], [2.8, 4.83, 33.54], [2.8, 2.4, 33.08], [0.93, 3.64, 32.36], [0.93, 1.1, 31.97], [2.8, 4.28, 31.07], [2.8, 1.72, 30.66], [0.93, 2.97, 29.96], [0.93, 0.55, 29.38], [2.8, 4.14, 28.69], [2.8, 1.86, 28.25], [0.93, 3.55, 27.39], [0.92, 1.25, 26.96], [2.78, 4.85, 26.24], [2.75, 2.42, 25.71], [0.9, 3.67, 24.96], [0.86, 1.12, 24.57], [2.77, 4.25, 23.67], [2.7, 1.73, 23.21], [0.83, 2.96, 22.57], [0.91, 0.52, 22.08], [2.8, 18.84, 36.0], [2.8, 16.42, 35.56], [0.93, 18.01, 34.77], [0.93, 15.66, 34.44], [2.8, -0.02, 33.54], [2.8, 16.94, 33.08], [0.93, 18.17, 32.36], [0.93, 15.64, 31.97], [2.8, 18.82, 31.07], [2.8, 16.26, 30.66], [0.93, 17.51, 29.96], [0.93, 15.09, 29.38], [2.8, 18.68, 28.69], [2.8, 16.39, 28.25], [0.93, 18.08, 27.4], [0.94, 15.78, 26.97], [2.79, -0.0, 26.27], [2.82, 16.98, 25.72], [0.95, 18.21, 24.99], [0.97, 15.68, 24.6], [2.81, 18.84, 23.69], [2.83, 16.26, 23.17], [0.98, 17.54, 22.64], [0.91, 15.02, 22.28], [2.8, 13.99, 36.0], [2.8, 11.58, 35.56], [0.93, 13.16, 34.77], [0.93, 10.82, 34.44], [2.8, 14.52, 33.54], [2.8, 12.09, 33.08], [0.93, 13.33, 32.36], [0.93, 10.79, 31.97], [2.8, 13.97, 31.07], [2.8, 11.41, 30.66], [0.93, 12.66, 29.96], [0.93, 10.24, 29.38], [2.8, 13.83, 28.69], [2.8, 11.55, 28.25], [0.94, 13.24, 27.39], [0.94, 10.95, 26.96], [2.81, 14.54, 26.24], [2.84, 12.11, 25.71], [0.96, 13.36, 24.96], [1.0, 10.81, 24.57], [2.82, 13.94, 23.67], [2.89, 11.43, 23.21], [1.03, 12.65, 22.58], [0.95, 10.22, 22.08], [2.8, 9.15, 36.0], [2.8, 6.73, 35.56], [0.93, 8.32, 34.77], [0.93, 5.97, 34.44], [2.8, 9.67, 33.54], [2.8, 7.25, 33.08], [0.93, 8.48, 32.36], [0.93, 5.94, 31.97], [2.8, 9.13, 31.07], [2.8, 6.57, 30.66], [0.93, 7.82, 29.96], [0.93, 5.39, 29.38], [2.8, 8.99, 28.69], [2.8, 6.7, 28.25], [0.93, 8.38, 27.4], [0.92, 6.09, 26.97], [2.8, 9.69, 26.27], [2.77, 7.28, 25.72], [0.92, 8.52, 24.99], [0.89, 5.99, 24.6], [2.78, 9.15, 23.69], [2.77, 6.57, 23.17], [0.88, 7.85, 22.64], [0.95, 5.33, 22.28]], "largest_force_eV_per_A": 0.009}, "notes_on_the_results": {"warnings": ["PtSe₂ has few states at its Fermi level, which its faces, strain or doping can therefore move, and it's calculated without spin–orbit coupling. On this k-mesh its slab shows a gap of 0.38 eV, within which that level is unsure, and the standard errors allow half of it.", "The calculated cell of PtSe₂ differs in shape from its measured one by over 5%, so the fit and the strains may not be the real crystal's."]}, "run_times": ["structure search with the learned potential PET-MAD and D3 (150 atoms): 337 s on 16 vCPUs (AMD EPYC).", "r²SCAN+rVV10 relaxation of a slab in our DFT code, 7 runs (54 to 150 atoms): 43 to 957 s each on 16 vCPUs (AMD EPYC, Intel Xeon).", "r²SCAN+rVV10 single point of a slab in our DFT code, 6 runs (96 to 150 atoms): 181 to 785 s each on 60 vCPUs (AMD EPYC, Intel Xeon).", "r²SCAN+rVV10 single point of a slab in our DFT code (54 atoms): 165 s on 16 vCPUs (AMD EPYC)."]}